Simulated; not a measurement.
{"formula": "La2ZnPdO6", "space_group": "P2_1/c", "property": "point defect", "of": {"defect": "N on O's site", "site": ["O", "4e", 0.2573, 0.7064, 0.0448]}, "method": {"name": "HSE06 supercell at one k-point, with the atoms held where r²SCAN left them after a search in PBEsol, and corrected for its size", "program": "VASP 6.6.1, with our DFT code for the band gap and the permittivities, and pydefect 0.10.1 for the correction"}, "notes": ["Each charge's spin was chosen at a k-point that splits degenerate levels, and in PBEsol unless another came close there, so a higher one may be the true one. Only the nearest neighbours are listed, so longer bonds may be left out.", "In such a compound of Pd, HSE06's gap may be too wide as well as too narrow, and the levels' depths err with it.", "The remaining notes are on the crystal's structure and ground state.", "The gap of an oxide of Zn, Cd, In or tetravalent Sn in r²SCAN is often half the real one."], "values": {"host_band_gap_eV": 2.94, "stable_charges": [1, 0, -1], "transition_levels": [{"charges": "+1/0", "above_valence_band_eV": 1.03, "below_conduction_band_eV": 1.91}, {"charges": "0/-1", "above_valence_band_eV": 1.88, "below_conduction_band_eV": 1.05}]}, "structure": {"cell": {"a": 5.583, "b": 5.652, "c": 9.673, "beta": 125.22}, "sites": [["La", "4e", 0.2594, 0.0451, 0.7496], ["Zn", "2a", 0, 0, 0], ["Pd", "2d", 0.5, 0, 0.5], ["O", "4e", 0.169, 0.0186, 0.253], ["O", "4e", 0.2573, 0.7064, 0.0448], ["O", "4e", 0.3409, 0.213, 0.0456]], "relaxed_in": "r²SCAN", "starting_structure": "a calculated one from the Alexandria database"}, "ground_state": {"method": "r²SCAN", "program": "our DFT code", "energy_above_hull_meV_per_atom": 0, "magnetic_order": "none"}, "notes_on_the_results": {"notes": ["Charges from +1 to −1 were calculated, in a supercell of 80 atoms whose images lie 11.2 Å apart. There, at one mean-value k-point, away from Γ, VASP relaxed eleven defect structures with PBEsol, and then, with r²SCAN, the best at each charge that the defect held. A relaxation stops, often at its first step in the second functional, once it is predicted to gain under 4 meV more in the first or 8 meV in the second, and that gain is counted. One that runs out of steps may have up to 50 meV left. The size correction (after Kumagai and Oba) uses a static permittivity of 22 to 23 by axis. Of three sites it is on the one that is lowest at a charge of −1, by 0.01 and 0.02 eV in PBEsol. Its other charges were started only there, and on another site its levels may differ.", "VASP then ran HSE06 on four of the defect's structures and on the perfect cell, with the atoms held. Those are the states that were stable in r²SCAN or might become so, and the hybrid hasn't tested any other charge. The valence-band top is the perfect cell's highest level, moved by r²SCAN's step from its k-point to the true top, and the gap of 2.9 eV is HSE06's by our DFT code.", "As the Fermi level rises through the gap, the defect's charge goes from +1 to 0, then −1. (+1/0) lies 1.03 eV above the valence-band top and 1.91 eV below the conduction-band bottom. (0/−1) lies 1.88 eV above the valence-band top and 1.05 eV below the conduction-band bottom.", "Counting from the valence-band top, the study from r²SCAN's energies, in the same gap, has (+1/0) at 1.34 eV; (0/−1) at 2.01 eV.", "At a charge of −1, it has 1 Zn at 1.99 Å, 1 Pd at 2.01 Å and 3 La at 2.39 to 2.72 Å, where O had 1 Pd at 2.02 Å, 1 Zn at 2.07 Å and 3 La at 2.43 to 2.79 Å. At a charge of 0, with one unpaired electron and 74% of the atoms' spin on one N, it has 1 Pd at 1.96 Å, 1 Zn at 2.07 Å and 3 La at 2.55 to 2.84 Å, where O had 1 Pd at 2.02 Å, 1 Zn at 2.07 Å and 3 La at 2.43 to 2.79 Å. At a charge of +1, with two unpaired electrons and 69% of the atoms' spin on one N, it has 1 Pd at 1.88 Å, 1 Zn at 2.14 Å and 3 La at 2.66 to 2.86 Å, where O had 1 Pd at 2.02 Å, 1 Zn at 2.07 Å and 3 La at 2.43 to 2.79 Å."], "on_the_method": {"known_error": "Only two deep acceptors' levels were checked, which were 0.06 and 0.13 eV deeper than measured."}}, "run_times": {"this_property": ["Our DFT code, r²SCAN single point (20 atoms, 36 k-points): 16 s on 4 vCPUs (Intel Xeon).", "Our DFT code, HSE06 single point (20 atoms, 32 k-points): 1.9 min on 16 vCPUs (Intel Xeon).", "Our DFT code, r²SCAN single point with band energies (20 atoms, 72 k-points, bands at 4 k-points): 24 s on 4 vCPUs (Intel Xeon).", "Our DFT code, r²SCAN DFPT Γ-point phonons, permittivity and Born charges with their ground state (20 atoms, 75 k-points, further k-points of its own for the field's response): 82 s on 16 vCPUs (Intel Xeon).", "pydefect, finite-size charge corrections, 18 runs: 1 to 3 s each on 4 vCPUs (AMD EPYC), summing to 33 s.", "Its runs, timed or not, include those on the perfect crystal, and the semilocal search for the defect's structures."]}}